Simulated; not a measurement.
{"formula": "K4Tc2OCl10", "space_group": "I4/mmm", "property": "relaxed structure and formation energy", "method": {"name": "r²SCAN+rVV10", "program": "dft"}, "notes": ["A learned potential took the relaxation's first steps, and DFT finished it. No distortion of lower symmetry was looked for, except any that an order of spins or orbitals brings, so the crystal may be unstable against one.", "The hull is built from a list of measured and predicted phases of these elements, in the same method. Most of those were relaxed by a learned potential and then loosely by DFT, which in a few left the potential's cell as it was.", "In our tests the cohesive energies of 22 transition metals missed by 0.4 eV per atom on average, and a compound carries its elements' errors in proportion.", "The density takes Tc's mass number as 98.", "A label such as K1 counts that element's sites, in the structure's order.", "The formation energy is relative to bcc K, hcp Tc, O₂ molecules and Cl₂ molecules.", "Our list of phases has no other structure of this formula, so none was compared.", "Technetium has no stable isotope, so this crystal is radioactive.", "Its gap is called direct or indirect in the zone of the magnetic cell, which is twice as large as the crystal's primitive cell and folds its bands.", "Without a U, the gap in r²SCAN+rVV10 of a compound with moments on an open d shell can be several times too narrow.", "r²SCAN+rVV10 can choose the wrong magnetic order, or give one to a crystal that really has none."], "caution": "Some of these results are doubtful; see the notes after them.", "structure": {"cell": {"a": 6.944, "c": 17.598}, "sites": [["K", "4c", 0, 0.5, 0], ["K", "4d", 0, 0.5, 0.25], ["Tc", "4e", 0, 0, 0.1063], ["O", "2a", 0, 0, 0], ["Cl", "4e", 0, 0, 0.2423], ["Cl", "16m", 0.2424, 0.2424, 0.1121]], "relaxed_in": "r²SCAN+rVV10", "before_relaxation": {"source": "a guess, made by putting other elements into another crystal's structure, and relaxing or resizing it with learned potentials", "space_group": "I4/mmm", "cell": {"a": 7.102, "c": 17.306}, "sites": [["K", "4c", 0, 0.5, 0], ["K", "4d", 0, 0.5, 0.25], ["Tc", "4e", 0, 0, 0.1047], ["O", "2a", 0, 0, 0], ["Cl", "4e", 0, 0, 0.2421], ["Cl", "16m", 0.2375, 0.2375, 0.1119]]}}, "values": {"formation_energy_eV_per_atom": -1.776, "energy_above_hull_meV_per_atom": 4, "cohesive_energy_eV_per_atom": 3.72, "band_gap_eV": 1.75, "gap_is_direct": false, "least_direct_gap_eV": 1.78, "density_g_per_cm3": 2.83, "volume_Å3_per_atom": 24.96, "magnetic_order": "antiferromagnetic", "kind_of_order_is_decided_in_this_method": false, "net_moment_μB_per_formula_unit": 0.0, "dimensions_of_bonding": 3, "is_polar": false, "nearest_neighbours_Å": {"Tc–O": 1.87, "Tc–Cl": 2.38, "K–Cl": 3.15}, "neighbours": {"K1": "8 Cl at 3.15 Å and 2 O at 3.47 Å", "K2": "12 Cl (8 at 3.45 and 4 at 3.47 Å) [KCl₁₂ cuboctahedron]", "Tc": "1 O at 1.87 Å and 5 Cl (4 at 2.38 and 1 at 2.39 Å) [TcOCl₅ octahedron]", "O": "2 Tc at 1.87 Å (180° apart) and 4 K at 3.47 Å", "Cl1": "1 Tc at 2.39 Å and 4 K at 3.47 Å", "Cl2": "1 Tc at 2.38 Å and 4 K (2 at 3.15 and 2 at 3.45 Å)"}, "shortest_distances_of_other_pairs_Å": {"Tc–Tc": 3.74, "K–Tc": 3.94}, "lowest_mixture_of_other_formulas": [{"formula": "K2TcCl6", "space_group": "Fm-3m", "share_of_atoms": 0.794, "formation_energy_eV_per_atom": -1.712, "structure_is_from": "the Materials Project"}, {"formula": "KCl", "space_group": "Fm-3m", "share_of_atoms": 0.118, "formation_energy_eV_per_atom": -2.288, "structure_is_from": "the Materials Project"}, {"formula": "TcO2", "space_group": "Pbcn", "share_of_atoms": 0.088, "formation_energy_eV_per_atom": -1.719, "structure_is_by_analogy": true}], "energy_above_that_mixture_meV_per_atom": 4}, "notes_on_the_results": {"notes": ["Through its 1 O and 5 Cl, Tc shares a corner with 1 Tc (Tc–O–Tc 180°). That count leaves out K.", "The relaxed crystal is itself among the listed phases, one built by analogy with a form of K₄Ru₂OCl₁₀.", "The magnetic order is in doubt, since the runs that ranked the orders may have filled the orbitals differently."], "on_the_method": {"known_error": "On compounds with a large volume per atom in our tests, it missed measured formation enthalpies by 0.06 eV per atom and volumes by 1.7% on average. Its competing phases and elements may have used any of our builds. Put on one zero, their energies agreed within 0.13 meV per atom in nine of ten, but about one magnetic run in fifty ended in another state."}}, "run_times": {"relaxation_and_ground_state": ["The learned potential PET-MAD, first guess at the structure, which DFT may not use (17 atoms): 12 s on 4 vCPUs (Intel Xeon).", "r²SCAN+rVV10 single point, 7 runs: from 10 s (17 atoms, 16 k-points, light settings) to 39 s (34 atoms, 8 k-points, spin-polarised, light settings) on 4 vCPUs (Intel Xeon), summing to 2.8 min.", "r²SCAN+rVV10 single point, 8 runs (spin-polarised): from 10 s (34 atoms, 8 k-points, light settings) to 45 s (34 atoms, 60 k-points) on 16 vCPUs (Intel Xeon), summing to 2.6 min.", "r²SCAN+rVV10 relaxation, 7 runs: from 10 s (17 atoms, 32 k-points, 6 steps) to 34 s (34 atoms, 3×3×3 k-mesh, spin-polarised, 5 steps) on 16 vCPUs (Intel Xeon), summing to 2.4 min.", "r²SCAN+rVV10 single point with band energies, 2 runs (34 atoms, 60 k-points, spin-polarised): 61 s (bands at 18 k-points) and 84 s (bands at 40 k-points) on 16 vCPUs (Intel Xeon).", "Together these used 2.2 vCPU-hours."]}}